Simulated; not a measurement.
{"formula": "C20H13Cl2N3", "space_group": "P-1", "property": "refractive index and optical absorption", "method": {"name": "r²SCAN+rVV10 by independent particles, moved to HSE06's gap, without excitons, local fields, phonons or spin–orbit coupling", "program": "dft", "known_error": "In our tests on three crystals of molecules or rare-gas atoms the refractive index was 6 to 9% too high, partly because their relaxed cells are denser than the measured ones."}, "notes": ["Local fields, which are strong in a molecule or a molecular ion, would lower the index most along its bonds, and can halve the birefringence.", "The onsets rest on HSE06's gap, which is too narrow in such crystals, and leave out excitons, which lower a real edge and so take back much of that error, or reverse it. In our two tests, that gap lay 0.3 and 0.4 eV above the measured edge of absorption.", "The remaining notes are on the crystal's structure and ground state.", "In a crystal of molecules, the gap in r²SCAN+rVV10 was typically 35 to 45% narrower than by G₀W₀ in our tests."], "structure": {"cell": {"a": 5.716, "b": 11.703, "c": 12.437, "alpha": 107.68, "beta": 91.06, "gamma": 91.51}, "sites": [["C", "2i", 0.0053, 0.283, 0.0358], ["C", "2i", 0.022, 0.1663, 0.7124], ["C", "2i", 0.0598, 0.1422, 0.1381], ["C", "2i", 0.0803, 0.2148, 0.5086], ["C", "2i", 0.1155, 0.8497, 0.4747], ["C", "2i", 0.1436, 0.2393, 0.106], ["C", "2i", 0.1472, 0.8741, 0.3732], ["C", "2i", 0.1613, 0.9101, 0.8959], ["C", "2i", 0.2198, 0.2325, 0.6981], ["C", "2i", 0.2154, 0.7698, 0.0022], ["C", "2i", 0.2469, 0.2558, 0.5951], ["C", "2i", 0.2682, 0.5295, 0.3113], ["C", "2i", 0.2975, 0.8652, 0.9663], ["C", "2i", 0.2801, 0.4464, 0.3705], ["C", "2i", 0.3431, 0.6142, 0.7075], ["C", "2i", 0.352, 0.5307, 0.7665], ["C", "2i", 0.3532, 0.7298, 0.083], ["C", "2i", 0.4005, 0.2684, 0.7876], ["C", "2i", 0.4545, 0.5409, 0.2445], ["C", "2i", 0.4745, 0.3753, 0.3617], ["H", "2i", 0.0029, 0.1454, 0.7908], ["H", "2i", 0.0703, 0.3574, 0.0086], ["H", "2i", 0.1044, 0.2294, 0.4276], ["H", "2i", 0.1206, 0.5873, 0.3183], ["H", "2i", 0.1379, 0.4381, 0.4245], ["H", "2i", 0.1949, 0.672, 0.717], ["H", "2i", 0.224, 0.9851, 0.8691], ["H", "2i", 0.2113, 0.5205, 0.8204], ["H", "2i", 0.3002, 0.9255, 0.3623], ["H", "2i", 0.3163, 0.2782, 0.1339], ["H", "2i", 0.4021, 0.3036, 0.5809], ["H", "2i", 0.4693, 0.9048, 0.9954], ["H", "2i", 0.5158, 0.69, 0.5928], ["N", "2i", 0.2947, 0.6309, 0.1096], ["N", "2i", 0.46, 0.2063, 0.8565], ["N", "2i", 0.4539, 0.6329, 0.1918], ["Cl", "2i", 0.2406, 0.0824, 0.2197], ["Cl", "2i", 0.3193, 0.9028, 0.585]], "relaxed_in": "r²SCAN+rVV10", "starting_structure": "a measured one from the Crystallography Open Database"}, "values": {"refractive_index_at_long_wavelengths": 1.87, "electronic_permittivity": 3.48, "refractive_index_at_589_nm": 1.93, "refractive_index_at_589_nm_by_polarisation": {"at 57° from b": 1.65, "at 46° from b": 1.97, "at 38° from c": 2.14}, "birefringence_at_long_wavelengths": 0.422, "birefringence_at_589_nm": 0.49, "abbe_number": 17, "onset_of_direct_absorption_at_1_per_μm_eV": 4.02, "onset_above_band_gap_eV": 0.09, "onset_of_direct_absorption_at_10_per_μm_eV": 4.06, "direct_absorption_at_589_nm_per_μm": 0, "efficiency_of_an_ideal_solar_cell_0.5_μm_thick_by_direct_absorption_percent": 0.0}, "ground_state": {"method": "r²SCAN+rVV10", "program": "dft", "energy_above_hull_meV_per_atom": 290, "magnetic_order": "none"}, "notes_on_the_results": {"notes": ["Every transition is moved up by 0.74 eV, which makes the least direct gap 4.02 eV, as in HSE06. The band gap in HSE06 is 3.92 eV, and without phonons nothing is absorbed between the two.", "The transition across r²SCAN+rVV10's least direct gap, at Γ, is forbidden or nearly so: its Kane energy 2|p|²/m is under 0.01 eV. The first transition at that point whose mean Kane energy is 1 eV or more lies 0.42 eV higher. But absorption is strong just above that gap, so the transition across the least direct gap doesn't describe the edge.", "Some polarisation reaches 1 per μm at 4.02 eV, and at 4.39 eV all of them do, a spread of 0.37 eV. The first polarisation lies at 48° from b and the last at 45° from a, 82° apart.", "Up to 11 eV, the mean ε₂, smoothed by 0.1 eV, has peaks of 4.2 at 4.5 eV and 4.6 at 6.1 eV.", "The remaining notes are on the crystal's structure and ground state.", "Its volume ends 7% smaller than in the measured structure from which it began. The calculation leaves out thermal and zero-point expansion."]}, "run_times": {"this_property": ["HSE06 single point with band energies (76 atoms, 8 k-points, bands at 6 k-points): 62 s on 32 vCPUs (Intel Xeon).", "r²SCAN+rVV10 single point with independent-particle optics (76 atoms, 24 k-points, 12-point k-mesh for the optics, 310 bands, k·p interpolation between the k-points): 1.7 min on 16 vCPUs (Intel Xeon).", "r²SCAN+rVV10 single point with independent-particle optics (76 atoms, 24 k-points, 1 k-point for the optics, 108 empty bands): 69 s on 16 vCPUs (Intel Xeon).", "Together these used 79 vCPU-minutes."]}}